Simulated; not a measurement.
{"formula": "KEuSiS4", "space_group": "P2_1", "property": "relaxed structure and ground state", "method": {"name": "revPBE+D3", "program": "dft", "in_general": "The crystal is relaxed with density functional theory in a plane-wave PAW code, using revPBE+D3, with spin. That is revPBE, a GGA functional, with the D3(BJ) correction for dispersion forces. DFT starts from a learned potential's guess (PET-MAD or PET-OMat) where that lies near the starting structure, and from the starting structure too where the guess goes far. A few collinear magnetic orders are tried wherever a moment survives, and the relaxation keeps the starting symmetry unless such an order lowers it. All this is at 0 K, for perfectly ordered crystals, without zero-point energy, spin–orbit coupling or a Hubbard U.", "caveats": ["The ground state's runs didn't search the filling of the open d or f shell, so a state of lower energy, perhaps with a gap, may have been missed."]}, "notes": ["Eu's 4f electrons are in the valence. Functionals often place such levels poorly, and we haven't tested revPBE+D3 on them."], "caution": "Some of these results are doubtful; see the notes after them.", "structure": {"cell": {"a": 6.429, "b": 6.423, "c": 8.627, "beta": 109.07}, "sites": [["K", "2a", 0.2175, 0, 0.4316], ["Eu", "2a", 0.2682, 0.0236, 0.9477], ["Si", "2a", 0.2901, 0.4893, 0.1867], ["S", "2a", 0.0938, 0.455, 0.9363], ["S", "2a", 0.0989, 0.4872, 0.3428], ["S", "2a", 0.4687, 0.7476, 0.7651], ["S", "2a", 0.4938, 0.7588, 0.2228]], "relaxed_in": "revPBE+D3", "starting_structure": "a measured one from the Crystallography Open Database", "before_relaxation": {"space_group": "P2_1", "cell": {"a": 6.426, "b": 6.582, "c": 8.566, "beta": 107.83}, "sites": [["K", "2a", 0.2251, 0, 0.434], ["Eu", "2a", 0.2701, 0.02, 0.9493], ["Si", "2a", 0.2835, 0.4871, 0.18], ["S", "2a", 0.0858, 0.441, 0.9343], ["S", "2a", 0.0884, 0.4863, 0.3355], ["S", "2a", 0.4795, 0.751, 0.7733], ["S", "2a", 0.4811, 0.7504, 0.2095]]}}, "values": {"volume_Å3_per_atom": 24.05, "density_g_per_cm3": 3.43, "formation_energy_eV_per_atom": -1.387, "band_gap_eV": 0.0, "magnetic_order": "ferromagnetic", "net_spin_moment_μB_per_formula_unit": 6.01, "largest_atomic_spin_moment_μB": 6.36}, "measured": ["Measured at 170 K: a = 6.426 Å, b = 6.582 Å, c = 8.566 Å and β = 107.83° (Evenson and Dorhout, Inorganic Chemistry, 2001; COD 4319634). The relaxed volume is 2.4% smaller. In the measured cell, the relaxed fractional coordinates put every atom within 0.13 Å of its measured place."], "notes_on_the_results": {"notes": ["Relaxed KEuSiS₄: space group P2_1, 14 atoms in the primitive cell, 24.05 Å³ per atom, 3.43 g/cm³", "Neighbours: K has 8 S at 3.16 to 3.42 Å. Eu has 9 S (7 at 2.84 to 2.98 and 2 at 3.81 to 3.92 Å) and 3 Si (1 at 3.40, 1 at 3.41 and 1 at 3.61 Å). Si has 4 S (1 at 2.10, 2 at 2.13 and 1 at 2.14 Å) [SiS₄ tetrahedron, angles 101 to 114°]. S1 has 1 Si at 2.13 Å, 4 Eu (2 at 2.85 to 2.98 and 2 at 3.81 to 3.92 Å) and 1 K at 3.16 Å. S2 has 1 Si at 2.10 Å, 1 Eu at 2.84 Å and 3 K (1 at 3.24, 1 at 3.25 and 1 at 3.41 Å). S3 and S4 have 1 Si at 2.13 to 2.14 Å, 2 Eu at 2.87 to 2.94 Å and 2 K at 3.24 to 3.42 Å. The shortest K–Si distance is 3.75 Å.", "Formation energy: −1.387 eV per atom, from bcc K (space group Im-3m), bcc Eu (space group Im-3m, antiferromagnetic in revPBE+D3), Si (space group Fd-3m) and orthorhombic S₈ (space group Fddd).", "A moment of about 6 μB marks Eu as trivalent, or nearly so. The real trivalent ion has no moment in its ground state, since its orbital moment, which is left out here, cancels its spin. Functionals also tend to put its one empty majority-spin 4f level too low, which can make a gap far too narrow.", "Magnetism: undecided, since the lowest states are too close to rank with confidence. One has opposed spins and no net moment, and the results here are for another, which is ferromagnetic, with a net moment of 6.01 μB per formula unit (μ₀M = 0.416 T). The moments within atomic spheres, whose radii are about 0.4 of each atom's shortest bond and so grow with it, are Eu 6.36, S1 −0.05, S2 −0.04, S3 −0.09, S4 −0.09 μB.", "This is the lowest state found from 11 collinear starts. On the structure relaxed from parallel spins, rougher runs with fewer k-points give the states these energies in meV per Eu, by the share of Eu–Eu pairs that are opposed: parallel, 0; none at 4.27 Å, none at 5.01 Å and all at 8.03 Å, +3.1; 1/4 at 4.27 Å, 1/4 at 5.01 Å and 1/4 at 8.03 Å, +10.0; none at 4.27 Å, all at 5.01 Å and none at 8.03 Å, +13.4; all at 4.27 Å, none at 5.01 Å and all at 8.03 Å, +25. With the full k-points, and relaxed only where that promised a gain, the best other state lies 3.0 meV per Eu higher. The list leaves out further states, from +15.4 up.", "Band gap (revPBE+D3): none, so it is a metal. The density of states at the Fermi level, averaged over about 0.1 eV, is 0.86 per eV per atom. Its spin polarisation is 93%, in favour of the majority spin. It is on the verge of being a half-metal, and isn't counted as one: the minority spin has a gap of 3.22 eV, with the Fermi level within 0.05 eV of its lower edge."], "on_the_method": {"caveats": ["A moment of about 6 μB marks Eu as trivalent, or nearly so. The real trivalent ion has no moment in its ground state, since its orbital moment, which is left out here, cancels its spin. Functionals also tend to put its one empty majority-spin 4f level too low, which can make a gap far too narrow."]}}, "run_times": {"this_calculation": ["revPBE+D3 single point, 4 runs (14 atoms, spin-polarised): from 31 s (24 k-points) to 64 s (96 k-points, light settings) on 4 vCPUs (Intel Xeon), summing to 3.1 min.", "revPBE+D3 single point, 14 runs (spin-polarised): from 8 s (14 atoms, 120 k-points, light settings) to 4.2 min (28 atoms, 144 k-points) on 16 vCPUs, summing to 8.8 min.", "revPBE+D3 relaxation, 4 runs (spin-polarised): from 2.2 min (14 atoms, 120 k-points, 8 steps) to 21 min (56 atoms, 36 k-points, 7 steps) on 16 vCPUs, summing to 37 min.", "revPBE+D3 single point with band energies, 3 runs (14 atoms, 288 k-points, spin-polarised): from 44 s (bands at 20 k-points) to 75 s (bands at 216 k-points) on 16 vCPUs (Intel Xeon), summing to 2.8 min.", "s-dftd3, D3 dispersion energies at several volumes (14 atoms): 1 s on 4 vCPUs (AMD EPYC).", "Together these used 13 vCPU-hours."]}}